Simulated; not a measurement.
{"formula": "Y3Pt12Zn", "space_group": "P4/mmm", "property": "optical response and colour of a metal", "method": {"name": "r²SCAN", "program": "dft", "known_error": "In our tests on 21 metals, its reflectance near 633 nm missed the measured one by 4 percentage points in the median, but by 19 to 28 in copper, TiN and AuAl₂, and in an earlier test by 38 in VN."}, "notes": ["The spectrum is that of independent particles, without local fields or spin–orbit coupling. The free electrons' damping isn't calculated, but taken as 0.1 eV. The transitions between bands are smeared by 0.1 eV, and their lifetimes, which would smooth peaks and dips, are left out.", "A reflectance is a flat surface's at normal incidence, and the colour is that of its mirror reflection in daylight. They and ε are means over polarisations. The film is free-standing and has that mean ε, and the sunlight is AM1.5G. The sphere is far smaller than the wavelength, and a value for a range is a mean over photon energy. The dip is the lowest clear local minimum from 390 to 750 nm, and its place is only rough.", "The lowest plasmon is taken as the first energy at which ε₁ rises through zero with an ε₂ under 2, or under 5 if that zero is sharp. The strongest peak of energy loss can lie far higher. Over 8 eV ε₁ often grazes zero, so the plasmon can be many eV wide, and another zero could have counted. Its energy hasn't been tested against measurement."], "values": {"unscreened_plasma_energy_of_free_electrons_eV": 3.91, "least_unscreened_plasma_energy_over_polarisations_eV": 2.67, "polarisation_of_plasmon_and_onset": "across c", "lowest_plasmon_eV": 12.83, "interband_onset_eV": null, "reflectance_percent": {"450 nm": 66, "550 nm": 58, "633 nm": 50, "650 nm": 49}, "permittivity_at_633_nm": {"ε1": 14, "ε2": 22}, "dip_in_reflectance": {"wavelength_nm": 720, "reflectance_percent": 47}, "interband_ε2": {"0.5 eV": 75, "0.75 eV": 48, "1 eV": 31, "1.25 eV": 26, "1.5 eV": 19, "2 eV": 22, "3 eV": 16, "5 eV": 10}, "colour_CIELAB": {"L*": 80, "a*": -4, "b*": -8, "C*": 9}, "sunlight_absorbed_by_an_opaque_piece_percent": 41, "daylight_through_a_10_nm_film_percent": 13, "width_of_hyperbolic_range_eV": 0.0, "absorption_of_a_small_sphere_in_water_um2_per_um3": {"400 to 700 nm": 9.2, "700 to 1350 nm": 5.7}, "mean_interband_ε2_from_800_to_2500_nm": 37}, "structure": {"cell": {"a": 4.06, "c": 16.102}, "sites": [["Y", "1a", 0, 0, 0], ["Y", "2g", 0, 0, 0.2573], ["Pt", "1c", 0.5, 0.5, 0], ["Pt", "1d", 0.5, 0.5, 0.5], ["Pt", "2h", 0.5, 0.5, 0.2575], ["Pt", "4i", 0, 0.5, 0.1286], ["Pt", "4i", 0, 0.5, 0.3867], ["Zn", "1b", 0, 0, 0.5]], "relaxed_in": "r²SCAN", "starting_structure": "a calculated one from the Alexandria database"}, "ground_state": {"method": "r²SCAN", "program": "dft", "energy_above_hull_meV_per_atom": 6, "magnetic_order": "none"}, "notes_on_the_results": {"notes": ["The free electrons' plasma energy is 3.91 eV (4.4 across c and 2.7 along c). The plasmon is given for light polarised across c, where the crystal conducts best. That polarisation's ε₁ first rises through zero at 1.42 eV, but with an ε₂ of 20 that is too damped to count as a plasmon. The lowest zero that is sharp, or has little loss, is the plasmon at 12.83 eV.", "Up to 8 eV, the mean ε₂ of the transitions between bands has a local peak of 39 at 2.4 eV. For light polarised across c, the ε₂ of the transitions between bands is already over 1 at 0.3 eV, the lowest energy that is looked at, so no onset is given. A clear window, in which it stays under 1 just above the plasmon, is looked for only where the plasmon lies under 5 eV.", "Between 0.5 and 5 eV, a small sphere of it in water absorbs with its most prominent peak at 1.52 eV, where its cross-section for each volume is 7.8 μm² per μm³ and ε is 3.4 + 17i for the polarisation that absorbs most. By 5 eV that cross-section has risen further, to 51. The sphere's plasmon needs ε₁ near −3.5 and a small ε₂.", "From 4.32 eV to 4.60 eV, ε₁ is negative for one polarisation and positive for another, and that is the widest of several such stretches. But to count as hyperbolic it has to be larger in size than ε₂ in both, and no such range is 0.05 eV wide. Within that stretch it comes nearest at 4.44 eV, where ε is −0.66 + 9.3i across c and 0.55 + 9.2i along c."]}, "run_times": {"this_property": ["r²SCAN single point with independent-particle optics (16 atoms, 256 k-points, 128-point k-mesh for the optics, 287 bands, k·p interpolation between the k-points): 7.0 min on 4 vCPUs (Intel Xeon)."]}}